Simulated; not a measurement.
{"step": "Ir(EtCp)(cod)* → Ir(cod)* + (EtCp)*", "covered_by": "(EtCp)*, 1 in the cell, or 0.6 a nm²", "abbreviations": {"EtCp": "ethylcyclopentadienyl, C7H9", "cod": "1,5-cyclooctadiene, C8H12"}, "face": "Ir(111)", "about": "Part of a network of reactions for the thermal atomic layer deposition of Ir on itself. The slab was cut from the crystal at rev-vdW-DF2's lattice (a = 3.859 Å), and is 11.1 Å thick, with its lowest 67% of atoms held. In rev-vdW-DF2's tests of this slab with Cl, CO and an adatom, a finer k-mesh than the energies' moved an energy of adsorption by up to 0.02 eV (1.0%), a wider cell (where the site was the same) by 0.05 eV (2.3%), and more held layers by 0.06 eV (2.9%), where the percentages are of those energies' mean size.", "method": "Plane-wave PAW DFT in our DFT code. rev-vdW-DF2 made the structures and vibrations, from starts that learned potentials proposed, and r²SCAN+rVV10, optB88-vdW and RPBE are single points on those structures. optB88-vdW is close kin to rev-vdW-DF2, so their agreement shows little. RPBE has no dispersion, so it binds large fragments too weakly, to the slab and to each other. A star marks what is adsorbed. Energies are electronic, with no zero-point energy unless they say so. PET-MAD ran with D3 dispersion. The slab is Ir150, with its lowest 100 atoms held, in a cell of 1.61 nm² by 32.5 Å, with a dipole correction. Its k-mesh is 2×2 shifted for structures and 3×3 shifted for energies, which are extrapolated from a Gaussian smearing of 0.2 eV. Each energy had a search for lower electronic states. rev-vdW-DF2's also tested for a magnet, and the other methods have spin only where it found one. In a bond or a structure the slab's atoms are marked (s) and the layer's (l), and z is from the slab's highest atom under the layer alone. Atoms count as bonded within 1.22 times the sum of their covalent radii plus 0.1 Å, and hollows of different stacking aren't told apart. Wavenumbers are with the slab held still, so by the reduced mass the stretch of a bond to one of its atoms is too low, by up to about half where that atom is much the lighter. The layer is held still too, so the stretch of a heavy atom's bond to one of its light atoms can be several times too low. The layer's copies are spectators, and whatever the equation names is added to them. Every structure has that same count, which stay whole on the slab but are arranged anew, and its energy is taken against the layer alone, as its own search arranged it, which needn't be the lowest way. What is added can squeeze the spectators into the rest of a small cell, which can cost more than on a wide face at this coverage. Only a metal atom that is added, bare or in a complex, may bond to spectators, and not if one of its ligands is their like. Any other bond to one counts as another species, and so as another step. Whether such a layer would form, or last at a process's temperature, isn't tested here. Each reactant and product is at its lowest found, in a cell of its own with the whole layer. But Ir(EtCp)(cod)* was sought by landing the free molecule, so a lower form may lie behind a barrier. A path may pass through such a form, and the values still count from the given one.", "the_layer_alone_in_rev-vdW-DF2": {"copies_by_their_bonds": {"C to 1 Ir (×5)": 1}}, "search": "The learned potential PET-MAD began 64 scans, tried tops in 144 further arrangements of the spectators, and refined the lowest. DFT tried 3 of its lowest paths, and a lower one may exist. Moves between sites, of the spectators too, are taken to be faster than the step.", "known_errors": ["Against 15 barriers of small molecules on Ru, Rh, Ir and NiAl, derived from measurements (three are those of functionals that match molecular beams, one of them RPBE), the mean absolute error was 0.41 eV (46% of the mean size) in rev-vdW-DF2, 0.50 (55%) in r²SCAN+rVV10, 0.35 (39%) in optB88-vdW and 0.16 (18%) in RPBE. On average rev-vdW-DF2 put the 7 from the gas 0.56 eV (77%) too low, the 5 splittings on the surface 0.29 eV (31%) too low and the 3 recombinations 0.28 eV (22%) too high. In rev-vdW-DF2, 29 differences between them of over 0.2 eV (0.87 on average) were 58% off, and 86% had the right sign. So rev-vdW-DF2 missed our pass mark (0.2 eV and 25%, with differences under 50% off and 85% right in sign). RPBE met it. Trends between faces are barely tested. No measured case had a halogen, a precursor or a large ligand, or was on Mo or a silicide.", "In all 26 whole reactions that were checked against tabulated enthalpies (of metal halides, carbonyls and RuO₄), all four methods put the way from the gaseous precursor to the film too far uphill, by a mean 1.6 to 1.9 eV a molecule (47% to 57% of the mean size). Their spread doesn't show this error, and how it's shared among the steps is unknown.", "That check is of clean faces. Among spectators only two values were checked, water's binding among O on Ru and CO's barrier to burning among O on Rh (with 0.44 of a layer, against the measured 0.5), and the mean absolute error was 0.18 eV (20% of the mean size) in rev-vdW-DF2, 0.33 (37%) in r²SCAN+rVV10, 0.18 (21%) in optB88-vdW and 0.27 (30%) in RPBE. These are too few for a pass.", "A lower arrangement may exist. A fragment that is no step's reactant has seldom had such a start.", "Of 161 random states and tops on covered faces, a search twice as long from another seed found one lower by over 0.1 eV for 29 (18%), by 1.12 eV at most, and only a higher one for 25. It found one for 1 of the 2 that had none.", "In 14 random cases with no spin in the narrower cells, VASP's r²SCAN+rVV10 gave the saddles' heights over their two ends within 0.008 eV of this program's on average (1.0% of their mean size), and 0.04 eV at worst."], "outcome": "The top is a saddle that was converged on DFT's forces, with a negative curvature along its mode. DFT relaxations from its two sides gave the structures before and after it. Those could stop at 0.05 eV/Å, so either may be a shelf and no true minimum. The saddle's mode hardly changes the reacting Ir–C distance, so it's mainly another motion, such as a turn, a slide or an approach to the slab.", "top_above_the_reactants_eV": {"covered": {"r²SCAN+rVV10": 1.21, "optB88-vdW": 1.17, "RPBE": 1.36}, "clean": {"r²SCAN+rVV10": 0.89, "optB88-vdW": 0.9, "RPBE": 1.37}}, "top_above_the_free_molecule_eV": {"covered": {"r²SCAN+rVV10": -0.37, "optB88-vdW": -0.32, "RPBE": 2.05, "signs": "differ, but only by RPBE's"}, "clean": {"r²SCAN+rVV10": -0.77, "optB88-vdW": -0.56, "RPBE": 1.62}}, "rise_of_the_top_from_the_clean_face_eV": {"optB88-vdW": 0.25, "RPBE": 0.44, "signs": "agree"}, "rates": {"about": "By transition-state theory, at kT/h over the highest in free energy of the top and the two sides, with no tunnelling, diffusion or count of equivalent paths. Where two fragments meet, a constant is per site, and is to be multiplied by both coverages. The adsorbate's atoms vibrate harmonically on a rigid slab, with imaginary modes and those under 50 cm⁻¹ raised to that, which understates the entropy of what is loosely bound. They leave out the layer's own vibrations and the entropy of its arrangements. The products apart have no energy here, so no rise to them is counted.", "°C": [200, 300, 400], "forward": {"rev-vdW-DF2_zero_point_change_to_the_top_eV": -0.06, "rev-vdW-DF2_prefactor_over_the_top_at_300_°C_per_s": "9.4e+12", "log10_rate_constant_per_s": {"rev-vdW-DF2": [0.9, 3.0, 4.6], "r²SCAN+rVV10": [0.7, 2.8, 4.4], "optB88-vdW": [1.1, 3.2, 4.7], "RPBE": [-0.9, 1.5, 3.3], "range": [2.0, 1.7, 1.4], "range_without_RPBE": [0.4, 0.4, 0.3]}}, "from_the_gas": {"about": "Of an ideal gas that is trapped at every collision, and then either leaves or takes this step, on 15 sites a nm². It assumes a free way to where the path begins, which may be a ready hole in the layer, so the real chance may be orders of magnitude lower.", "collisions_per_site_and_s_at_10_Pa": [4100.0, 3700.0, 3400.0], "log10_chance_per_collision_if_the_way_in_is_free": {"rev-vdW-DF2": [-3.9, -4.0, -4.0], "r²SCAN+rVV10": [-0.7, -1.3, -1.7], "optB88-vdW": [-1.1, -1.7, -2.1], "RPBE": [-26.3, -22.5, -19.8], "range": [25.6, 21.2, 18.1], "range_without_RPBE": [3.2, 2.7, 2.3]}}}, "in_rev-vdW-DF2": {"apart": {"Ir(EtCp)(cod)*": "no bond to the slab"}, "along_the_path": {"before": {"eV_against_the_top_on_the_structures_mesh": -1.03, "parting_Ir1–C16_Å": 2.23, "bonded": "C to 1 Ir"}, "top": {"eV_against_the_top_on_the_structures_mesh": 0.0, "parting_Ir1–C16_Å": 2.18, "bonded": "C to 1 Ir"}, "after": {"eV_against_the_top_on_the_structures_mesh": -3.2, "parting_Ir1–C16_Å": 3.55, "bonded": "Ir to 3 Ir; C to 1 Ir (×5)"}}, "at_the_top": {"bonds_to_the_slab_Å": {"C14–Ir(s)": [2.15]}, "own_bonds_Å": {"C2–C6": 1.54, "C6–C9": 1.49, "C9–C10": 1.43, "C10–C12": 1.38, "Ir1–C14": 2.33, "C12–C14": 1.47, "Ir1–H15": 1.96, "Ir1–C16": 2.18, "C9–C16": 1.41, "C14–C16": 1.49, "Ir1–C18": 2.11, "Ir1–C20": 2.11, "C18–C20": 1.43, "C20–C22": 1.51, "C22–C25": 1.54, "Ir1–C28": 2.17, "C25–C28": 1.52, "Ir1–C30": 2.12, "C28–C30": 1.43, "C30–C32": 1.51, "C18–C35": 1.52, "C32–C35": 1.54}, "bader_charge_e": 0.28, "bader_charges_e": {"Ir1": 0.45, "C2": 0.02, "C6": 0.06, "C9": -0.01, "C10": -0.04, "C12": -0.03, "C14": -0.19, "C16": -0.18, "C18": -0.08, "C20": -0.06, "C22": 0.03, "C25": 0.04, "C28": -0.09, "C30": -0.07, "C32": 0.05, "C35": 0.05}, "work_function_eV": {"the_layer_alone": 4.85, "with_it": 3.78}, "wavenumbers_cm-1": "54i 27 37 42 51 61 64 69 71 101 127 153 171 185 202 222 244 261 320 347 357 379 395 423 480 485 508 566 586 632 656 674 680 690 736 772 777 784 792 810 812 819 858 878 885 888 895 939 946 959 966 979 984 991 1014 1023 1033 1053 1063 1070 1139 1152 1164 1168 1187 1191 1211 1217 1223 1272 1275 1280 1285 1308 1313 1330 1343 1348 1353 1395 1403 1416 1428 1428 1431 1434 1438 1446 1459 1476 2072 2825 2825 2899 2908 2922 2926 2929 2956 2959 2962 2970 2974 2978 2986 2991 2996 3006 3013 3101 3119", "to_the_nearest_spectators_Å": ["C12–H(l) 2.56"], "structure_Å": "Ir1 0.00 0.00 3.23; C2 -2.70 4.54 3.85; H3 -2.48 5.50 4.33; H4 -2.65 4.68 2.76; H5 -3.73 4.25 4.11; C6 -1.69 3.46 4.31; H7 -1.77 3.33 5.40; H8 -0.67 3.80 4.08; C9 -1.95 2.17 3.62; C10 -3.05 1.29 3.87; H11 -3.77 1.40 4.69; C12 -3.02 0.25 2.96; H13 -3.65 -0.63 2.94; C14 -1.92 0.47 2.00; H15 -1.28 -0.52 1.85; C16 -1.21 1.67 2.53; H17 -0.51 2.30 1.95; C18 1.15 0.60 4.91; H19 0.71 1.54 5.27; C20 1.94 0.67 3.72; H21 2.07 1.66 3.25; C22 3.01 -0.34 3.37; H23 3.30 -0.16 2.31; H24 3.92 -0.17 3.97; C25 2.52 -1.80 3.49; H26 3.05 -2.41 2.73; H27 2.78 -2.22 4.47; C28 1.03 -1.91 3.24; H29 0.75 -2.45 2.33; C30 0.04 -1.85 4.27; H31 -0.90 -2.37 4.06; C32 0.34 -1.64 5.74; H33 -0.61 -1.42 6.25; H34 0.72 -2.58 6.18; C35 1.32 -0.48 5.97; H36 1.15 -0.04 6.96; H37 2.36 -0.84 5.97; Ir(s) -2.27 0.43 -0.12; H(l) -5.37 1.23 2.66"}}, "notes": ["Ir(EtCp)(cod)* is bound differently on the clean face (C to 1 Ir), so the two faces' values are of unlike states.", "On the clean face, the saddle's mode hardly changes the reacting Ir–C distance, so it's mainly another motion, such as a turn, a slide or an approach to the slab.", "In RPBE the reactant lies above the free molecule at this structure, so barriers and rates from that state mean little there."], "doubts": ["The barrier to getting through the layer from the gas has no estimate here, and may be what limits this step."], "run_times": ["a search for a fragment's layers with the learned potential PET-MAD (262 atoms): 4,219 s on 16 vCPUs (AMD EPYC).", "anneals by molecular dynamics, and relaxations with a learned potential, and not DFT (166 atoms): 133 s on one shared H100.", "relaxations with a learned potential, and not DFT (166 atoms): 2 s on one shared H100.", "rev-vdW-DF2 relaxation of a slab in our DFT code, 5 runs (166 atoms): 238 to 599 s each on 16 vCPUs (AMD EPYC).", "a run of our DFT code that needed more memory (166 atoms): 237 s on 16 vCPUs (AMD EPYC).", "rev-vdW-DF2 single point on a slab in our DFT code, with a search for lower electronic states, 2 runs (166 to 203 atoms): 784 to 1,191 s each on 32 vCPUs (AMD EPYC, Intel Xeon).", "a search for a fragment's poses with the learned potential PET-MAD (187 atoms): 888 s on 16 vCPUs (AMD EPYC).", "a search for a step's saddles with the learned potential PET-MAD, 2 runs (187 to 203 atoms): 2,941 to 10,983 s each on 16 vCPUs (AMD EPYC).", "a search for a fragment's poses among spectators with the learned potential PET-MAD (203 atoms): 950 s on 16 vCPUs (AMD EPYC).", "rev-vdW-DF2 search for a saddle and its ends in our DFT code, with the learned potential PET-MAD choosing the steps (203 atoms): 9,330 s on 16 vCPUs (AMD EPYC).", "r²SCAN+rVV10 single point on a slab in our DFT code, with a search for lower electronic states (166 atoms): 879 s on 16 vCPUs (AMD EPYC).", "optB88-vdW single point on a slab in our DFT code, with a search for lower electronic states (166 atoms): 246 s on 16 vCPUs (AMD EPYC).", "RPBE single point on a slab in our DFT code, with a search for lower electronic states (166 atoms): 209 s on 16 vCPUs (AMD EPYC).", "rev-vdW-DF2 single point on a slab in our DFT code, with a search for lower electronic states (166 atoms): 143 s on 16 vCPUs (Intel Xeon).", "r²SCAN+rVV10 single point on a slab in our DFT code, with a search for lower electronic states (203 atoms): 590 s on 32 vCPUs (Intel Xeon).", "optB88-vdW single point on a slab in our DFT code, with a search for lower electronic states (203 atoms): 737 s on 32 vCPUs (Intel Xeon).", "RPBE single point on a slab in our DFT code, with a search for lower electronic states (203 atoms): 168 s on 32 vCPUs (Intel Xeon).", "rev-vdW-DF2 force constants of an adsorbate by finite differences in our DFT code, 7 runs (203 atoms): 1,823 to 5,776 s each on 16 vCPUs (AMD EPYC, Intel Xeon)."]}